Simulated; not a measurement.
{"formula": "Zn2TeSe", "space_group": "R3m", "property": "relaxed structure and formation energy", "method": {"name": "r²SCAN+rVV10", "program": "dft", "known_error": "On compounds with a large volume per atom in our tests, it missed measured formation enthalpies by 0.06 eV per atom and volumes by 1.7% on average. Its competing phases and elements may have used one too. Put on one zero, their energies agreed within 0.13 meV per atom in nine of ten, but about one magnetic run in fifty ended in another state."}, "notes": ["A learned potential took the relaxation's first steps, and DFT finished it. No distortion of lower symmetry was looked for, except any that an order of spins or orbitals brings, so the crystal may be unstable against one.", "The values with spin–orbit coupling rest on a further run, with no atom moved. All the others leave it out.", "The hull is built from a list of measured and predicted phases of these elements, in the same method. Most of those were relaxed by a learned potential and then loosely by DFT, which in a few left the potential's cell as it was.", "A label such as Zn1 counts that element's sites, in the structure's order.", "The formation energy is relative to hcp Zn, trigonal Te and trigonal Se.", "The relaxed crystal is itself among the listed phases, one from the Materials Project.", "Without spin–orbit coupling, a narrow gap in r²SCAN+rVV10 of a compound of Sb, Te, Hg or Tl can be too wide as well as too narrow.", "With spin–orbit coupling a gap in r²SCAN+rVV10 is usually too narrow, so it needn't be nearer the real one than the gap without."], "structure": {"cell": {"a": 4.151, "c": 20.311}, "sites": [["Zn", "3a", 0, 0, 0], ["Zn", "3a", 0, 0, 0.4894], ["Te", "3a", 0, 0, 0.6189], ["Se", "3a", 0, 0, 0.1201]], "relaxed_in": "r²SCAN+rVV10", "before_relaxation": {"source": "a calculated one from the Materials Project", "space_group": "R3m", "cell": {"a": 4.225, "c": 20.644}, "sites": [["Zn", "3a", 0, 0, 0], ["Zn", "3a", 0, 0, 0.4903], ["Te", "3a", 0, 0, 0.6197], ["Se", "3a", 0, 0, 0.1202]]}}, "values": {"formation_energy_eV_per_atom": -0.65, "energy_above_hull_meV_per_atom": 31, "cohesive_energy_eV_per_atom": 2.79, "band_gap_eV": 1.03, "gap_is_direct": true, "least_direct_gap_eV": 1.03, "density_g_per_cm3": 5.55, "volume_Å3_per_atom": 25.25, "magnetic_order": "none", "formation_energy_with_spin_orbit_eV_per_atom": -0.645, "band_gap_with_spin_orbit_eV": 0.77, "least_direct_gap_with_spin_orbit_eV": 0.77, "dimensions_of_bonding": 3, "is_polar": true, "nearest_neighbours_Å": {"Zn–Se": 2.44, "Zn–Te": 2.59}, "neighbours": {"Zn1": "1 Se at 2.44 Å and 3 Te at 2.59 Å [ZnSeTe₃ tetrahedron]", "Zn2": "3 Se at 2.51 Å and 1 Te at 2.63 Å [ZnSe₃Te tetrahedron]", "Te": "4 Zn (3 at 2.59 and 1 at 2.63 Å)", "Se": "4 Zn (1 at 2.44 and 3 at 2.51 Å)"}, "shortest_distances_of_other_pairs_Å": {"Zn–Zn": 3.97}, "lowest_mixture_of_other_formulas": [{"formula": "ZnSe", "space_group": "F-43m", "share_of_atoms": 0.5, "formation_energy_eV_per_atom": -0.828, "structure_is_from": "the Materials Project"}, {"formula": "ZnTe", "space_group": "F-43m", "share_of_atoms": 0.5, "formation_energy_eV_per_atom": -0.534, "structure_is_from": "the Materials Project"}], "energy_above_that_mixture_meV_per_atom": 31}, "measured": ["Measured on ZnSe0.5Te0.5 (alloy, F-43m): band gap 2.3 eV.", "Measured on ZnSe0.5Te0.5 (alloy, F-43m): band gap 2.12 eV."], "notes_on_the_results": {"notes": ["Through its 3 Te and 1 Se, Zn1 shares corners with 12 Zn (Zn–Se/Te–Zn 107 to 112°). Through its 1 Te and 3 Se, Zn2 shares corners with 12 Zn (Zn–Se/Te–Zn 107 to 112°).", "Another structure of this formula, one from Alexandria in space group I-42d, lies 17 meV per atom below the crystal. That structure has a formation energy of −0.667 eV per atom and 25.1 Å³ per atom, and is listed with 8 atoms in its primitive cell. On its own mesh of k-points, that structure's gap is 1.8 eV in r²SCAN+rVV10.", "No moments survive from a start with parallel spins.", "The band gap is direct, at Γ."]}, "run_times": {"relaxation_and_ground_state": ["r²SCAN+rVV10 single point, 3 runs (4 atoms): from 3 s (64 k-points) to 9 s (108 k-points, spin-polarised) on 4 vCPUs (Intel Xeon), summing to 17 s.", "r²SCAN+rVV10 relaxation (4 atoms, 108 k-points, 5 steps): 6 s on 4 vCPUs (AMD EPYC).", "r²SCAN+rVV10 single point with band energies, 2 runs (4 atoms, 108 k-points): 7 s (bands at 3 k-points) and 10 s (bands at 68 k-points) on 4 vCPUs (Intel Xeon).", "r²SCAN+rVV10+SOC single point with band energies, 2 runs (4 atoms, 64 k-points): 6 s (bands at 7 k-points) and 16 s (with a search for the band edges over many further k-points) on 4 vCPUs.", "Together these used 4.1 vCPU-minutes."]}}